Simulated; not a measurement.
{"formula": "RuZn5", "space_group": "Immm", "property": "orbital make-up of the electronic states", "method": {"name": "r²SCAN, with Löwdin's projections of the states", "program": "our DFT code", "known_error": "In our tests on 61 crystals, our DFT code and VASP agreed within 0.05 eV on a centre and 1 point on a share nine times in ten, but another choice of orbitals often changes a share by 10 to 60% of itself, and typically moves a centre by 0.1 eV, or by 0.3 for an early metal's d and 0.7 for a metal's p."}, "notes": ["Our DFT code projects the states on free atoms' orbitals, made orthogonal by Löwdin's method, and our own script averages over energy, so counts and shares are approximate.", "A shell's centre is the mean energy of the middle 80% of its filled states, over all its element's atoms, and its marks are the means around their 10% and 90% points. Its count includes its share of the bonds, so a formally empty shell has one too.", "In our tests against measurement (in arXiv:1505.05245 and arXiv:2007.11150), r²SCAN put the d states of Zn and Cd 1.6 to 3.2 eV too high.", "Energies are from the Fermi level, and states are counted down to −12 eV, or −17 for Zn 3d. A shell may have gaps between its marks, so its centre is a mean and needn't be a level. Weight in a distant band can pull a mark far out, and the centre too.", "Densities of states are of both spins, and are converged to about 5%, except beside narrow peaks and in dips. Those at the Fermi level are averaged over about 0.1 eV, so beside a steep edge they take in its tail."], "caution": "Some of these results are doubtful; see the notes after them.", "values": {"filled_shells": {"Ru 4d": {"electrons_per_atom": 8.1, "centre_eV": -2.09, "lower_mark_eV": -4.9, "upper_mark_eV": -0.8}, "Zn 3d": {"electrons_per_atom": 10.0, "centre_eV": -7.79, "lower_mark_eV": -8.5, "upper_mark_eV": -7.1}}, "states_at_the_fermi_level_per_eV_per_atom": 0.31, "mean_states_per_eV_per_atom_in_ranges_from_the_fermi_level": {"−1.5 to 0 eV": 0.42, "−0.3 to 0 eV": 0.28, "0 to 0.3 eV": 0.35, "0 to 1.5 eV": 0.26}, "shares_at_the_fermi_level_percent": {"Ru 4d": 47, "Zn 3d": 2, "the rest": 51}, "states_at_the_fermi_level_per_eV_per_atom_of_its_element": {"Ru 4d": 0.86, "Zn 3d": 0.008}}, "structure": {"cell": {"a": 4.145, "b": 5.245, "c": 7.488}, "sites": [["Ru", "2a", 0, 0, 0], ["Zn", "2d", 0.5, 0, 0.5], ["Zn", "8l", 0, 0.2534, 0.3355]], "relaxed_in": "r²SCAN", "starting_structure": "a calculated one from the Alexandria database"}, "ground_state": {"method": "r²SCAN", "program": "our DFT code", "energy_above_hull_meV_per_atom": 28, "magnetic_order": "none"}, "notes_on_the_results": {"notes": ["Within 1.5 eV of the Fermi level the density of states, per eV and atom and averaged over about 0.1 eV, is highest (1.06) at the lower end of that range. Within 1.5 eV of the Fermi level it is lowest (0.18) at +0.75 eV.", "The rest of the states lies in shells that aren't named, such as most elements' outer s, or in no orbital, as between the atoms. At the Fermi level it is so large that the named shells are a poor description. Most metals' empty p shells aren't projected on, so their neighbours' counts and shares take in part of that weight."]}, "run_times": {"this_property": ["Our DFT code, r²SCAN single point with density of states (6 atoms, 11×11×11 k-mesh, 20×20×20 k-mesh for the density of states): 25 s on 16 vCPUs (AMD EPYC)."]}}